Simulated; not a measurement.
{"formula": "KZnVCl6", "space_group": "C2/c", "property": "orbital make-up of the electronic states", "method": {"name": "r²SCAN+U+rVV10 (U = 1 eV on V), with Löwdin's projections of the states", "program": "our DFT code", "known_error": "In our tests on eleven compounds of Cr to Ni, VASP's U, which acts on other orbitals than our DFT code's, gave the d states 1 to 9 points more of the valence edge, in one made the lowest empty state another band's, and moved the d states' centre up by up to 0.4 eV and the anion's p down by up to 0.6 in the five where those were compared, while another choice of orbitals often changes a share by 10 to 60% of itself."}, "notes": ["Our DFT code projects the states on free atoms' orbitals, made orthogonal by Löwdin's method, and our own script averages over energy, so counts and shares are approximate.", "A shell's centre is the mean energy of the middle 80% of its filled states, over all its element's atoms, and its marks are the means around their 10% and 90% points. Its count includes its share of the bonds, so a formally empty shell has one too.", "In our tests against measurement (in arXiv:1505.05245 and arXiv:2007.11150), r²SCAN put the d states of Zn and Cd 1.6 to 3.2 eV too high.", "Energies are from the valence-band top, and states are counted down to −17 eV. A shell may have gaps between its marks, so its centre is a mean and needn't be a level. Weight in a distant band can pull a mark far out, and the centre too.", "The U lowers the filled states of the shell that it acts on and raises the empty ones, so these figures depend on its size.", "The shares of the highest filled and the lowest empty state are means over any states that are degenerate with them. Those within 0.3 eV can differ, since a flatter band nearby can outweigh that state.", "The rest of the states lies in shells that aren't named, such as most elements' outer s, or in no orbital, as between the atoms. Most metals' empty p shells aren't projected on, so their neighbours' counts and shares take in part of that weight.", "The remaining notes are on the crystal's structure and ground state.", "In our tests on five chlorides and bromides, the gap in r²SCAN with a U was up to 1.5 eV too narrow.", "r²SCAN+U+rVV10 can choose the wrong magnetic order, or give one to a crystal that really has none.", "With a U, an order of the d orbitals can distort a crystal far more than it really does."], "caution": "The crystal's structure or ground state is in some doubt; see the notes after the results.", "values": {"filled_shells": {"K 3p": {"electrons_per_atom": 6.0, "centre_eV": -11.94, "lower_mark_eV": -12.0, "upper_mark_eV": -11.9}, "Zn 3d": {"electrons_per_atom": 10.0, "centre_eV": -5.51, "lower_mark_eV": -5.7, "upper_mark_eV": -4.4}, "V 3d": {"electrons_per_atom": 3.4, "centre_eV": -1.76, "lower_mark_eV": -4.9, "upper_mark_eV": -0.1}, "Cl 3p": {"electrons_per_atom": 5.6, "centre_eV": -2.31, "lower_mark_eV": -4.1, "upper_mark_eV": -1.0}}, "shares_within_0.3_eV_of_the_valence_band_top_percent": {"V 3d": 65, "Cl 3p": 33, "the rest": 2}, "shares_within_0.3_eV_of_the_conduction_band_bottom_percent": {"V 3d": 85, "Cl 3p": 13, "the rest": 2}, "shares_of_the_highest_filled_state_percent": {"V 3d": 63, "Cl 3p": 36, "the rest": 1}, "shares_of_the_lowest_empty_state_percent": {"V 3d": 85, "Cl 3p": 11, "the rest": 3}}, "structure": {"cell": {"a": 6.306, "b": 10.852, "c": 13.528, "beta": 90.72}, "sites": [["K", "4a", 0, 0, 0], ["Zn", "4e", 0, 0.3319, 0.25], ["V", "4e", 0, 0.6678, 0.25], ["Cl", "8f", 0.1239, 0.4977, 0.8534], ["Cl", "8f", 0.1801, 0.1886, 0.8527], ["Cl", "8f", 0.1898, 0.1818, 0.3512]], "relaxed_in": "r²SCAN+U+rVV10 (U = 1 eV on V)", "starting_structure": "a calculated one from the Alexandria database"}, "ground_state": {"method": "r²SCAN+U+rVV10", "program": "our DFT code", "energy_above_hull_meV_per_atom": 17, "magnetic_order": "antiferromagnetic"}, "notes_on_the_results": {"notes": ["The highest energy at which K 3p holds most of the states is −11.88 eV, and the next band begins 6.15 eV above that.", "The remaining notes are on the crystal's structure and ground state.", "The crystal's relaxation began in space group P-31c with 18 atoms in the primitive cell, and didn't keep that symmetry.", "The electrons with a U may settle in several states, and this is the lowest that a search found in this cell."]}, "run_times": {"this_property": ["Our DFT code, r²SCAN+U+rVV10 single point with density of states (36 atoms, 36 k-points, 216-point k-mesh for the density of states, spin-polarised): 5.7 min on 16 vCPUs (Intel Xeon)."]}}